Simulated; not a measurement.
{"formula": "AgGaS2", "space_group": "I-42d", "property": "point defect", "of": {"defect": "interstitial S"}, "method": {"name": "HSE06 supercell at one k-point, with the atoms relaxed from where r²SCAN left them after a search in PBEsol, and corrected for its size, with r²SCAN's changes of energy in a larger supercell of 96 atoms", "program": "VASP 6.6.1, with our DFT code for the band gap and the permittivities, and pydefect 0.10.1 for the correction", "known_error": "This sort of defect wasn't checked systematically, but donors' levels deeper than 0.1 eV were 0.3 eV from measured ones on average, and anion vacancies' 0.5 eV; those tests had no larger supercell and no relaxation in the hybrid."}, "notes": ["Charges from +2 to −2 were calculated, in a supercell of 48 atoms whose images lie 10.5 Å apart. There, at one mean-value k-point, away from Γ, VASP relaxed 50 defect structures with PBEsol, and then, with r²SCAN, the best at each charge that the defect held. A relaxation stops, often at its first step in the second functional, once it is predicted to gain under 4 meV more in the first or 8 meV in the second, and that gain is counted. One that runs out of steps may have up to 50 meV left. The size correction (after Kumagai and Oba) uses a static permittivity of 9.0 to 9.1 by axis.", "Each charge's spin was chosen in PBEsol, at a k-point that splits degenerate levels, so a higher one may be the true one. Only its likeliest places were calculated, so a lower one may have been missed. Only the nearest neighbours are listed, so longer bonds may be left out.", "The remaining notes are on the crystal's structure and ground state.", "r²SCAN puts Cu's and Ag's filled d levels too high, so such a compound's gap is typically 0.6 to 1.1 eV too narrow, and can close."], "values": {"host_band_gap_eV": 2.28, "stable_charges": [1, 0], "transition_levels": [{"charges": "+1/0", "above_valence_band_eV": 0.35, "below_conduction_band_eV": 1.92}], "capture_of_a_carrier": {"charge_before": 1, "captures": "electron", "zero_phonon_line_eV": 1.92, "relaxation_energy_eV": 0.31, "mean_phonon_energy_meV": 43, "huang_rhys_factor": 7.3, "classical_barrier_to_nonradiative_capture_eV": 2.08, "emission_peak_if_radiative_eV": 1.61, "emission_width_at_300_K_eV": 0.33}}, "structure": {"cell": {"a": 5.756, "c": 10.392}, "sites": [["Ag", "4a", 0, 0, 0], ["Ga", "4b", 0, 0, 0.5], ["S", "8d", 0.2893, 0.25, 0.125]], "relaxed_in": "r²SCAN", "starting_structure": "a calculated one from the Materials Project"}, "ground_state": {"method": "r²SCAN", "program": "our DFT code", "energy_above_hull_meV_per_atom": 0, "magnetic_order": "none"}, "notes_on_the_results": {"notes": ["VASP then relaxed the perfect cell and six of the defect's structures in HSE06, on the same lattice. The perfect cell's atoms moved by up to 0.01 Å, which gained 0.01 eV, and the defect's structures were given the same moves beforehand. The valence-band top is the perfect cell's highest level, moved by r²SCAN's step from its k-point to the true top. The gap of 2.28 eV is HSE06's by our DFT code on r²SCAN's structure, plus the 0.03 eV by which relaxing widened it at the cell's k-point.", "With r²SCAN, VASP also relaxed the states that are stable or nearly so in a larger supercell, of 96 atoms whose images lie 13.2 Å apart, and corrected them likewise. That changed their energies by +0.03 eV at +2, +0.02 eV at +1, +0.01 eV at 0 and +0.12 eV at −2. HSE06 wasn't run in that cell, and its energies at those charges are given the same changes.", "As the Fermi level rises through the gap, the defect's charge goes from +1 to 0. (+1/0) lies 0.35 eV above the valence-band top and 1.92 eV below the conduction-band bottom. No negative state was found to be stable in the gap (though the crossing (0/−2) lies only 0.20 eV inside the conduction band).", "Counting from the valence-band top, the study from r²SCAN's energies, in HSE06's gap of 2.25 eV on r²SCAN's structure, has (+1/0) at 0.50 eV.", "At a charge of 0, it has 1 S at 2.02 Å and 1 Ga at 2.25 Å, and one S atom has moved 1.0 Å away from it. At a charge of +1, with one unpaired electron and 57% of the atoms' spin on two S, it has 1 S at 1.97 Å and 1 Ga at 2.33 Å, and one S atom has moved 1.0 Å away from it.", "At a charge of −2 it can rearrange, but the best such structure that was found misses being stable by 0.41 eV where it comes nearest: it has 2 Ga at 2.30 to 2.37 Å and 2 Ag at 2.38 to 2.55 Å, and one Ag atom has moved 1.3 Å towards it.", "The defect's own relaxation in HSE06 gained 0.05 eV at +2, 0.04 eV at +1, 0.02 eV at 0, 0.02 eV at −1 and 0.04 eV at −2.", "At a charge of +1 the defect can capture an electron from the conduction-band bottom, which frees 1.92 eV. The atoms then move, by 2.9 amu^½ Å in mass-weighted distance, and give 0.31 eV to phonons, so the emission peaks at 1.61 eV. Of that relaxation, 0.09 eV is the correction for the cell's size, mostly for the ions' polarisation beyond it. The motion and its forces are only those within the cell. By the forces that set off that motion, the phonons' mean energy is 43 meV, and so the Huang–Rhys factor is 7.3. That makes the band 0.27 eV wide at half its height in the cold, and 0.33 eV at 300 K. The two states' parabolas cross 2.1 eV up, which is the classical barrier to capture without light. Any error in HSE06's gap passes into these energies. Stiff modes rule the phonons' mean energy, so the Huang–Rhys factor is a lower bound. In our one test, HSE06 put the emission of C in GaN 0.6 eV too low.", "The remaining notes are on the crystal's structure and ground state.", "The crystal's relaxation began in space group Cc with 8 atoms in the primitive cell, and ended within 0.03 Å of the higher symmetry of space group I-42d."]}, "run_times": {"this_property": ["Our DFT code, r²SCAN single point, 2 runs (8 atoms): 5 s (60 k-points) and 11 s (245 k-points) on 4 vCPUs (AMD EPYC).", "Our DFT code, HSE06 single point with band energies (8 atoms, 60 k-points, bands at 5 k-points): 75 s on 16 vCPUs (AMD EPYC).", "Our DFT code, r²SCAN single point with band energies (8 atoms, 5×5×5 k-mesh, bands at 4 k-points): 12 s on 4 vCPUs (AMD EPYC).", "Our DFT code, r²SCAN DFPT Γ-point phonons, permittivity and Born charges with their ground state (8 atoms, 100 k-points, further k-points of its own for the field's response): 51 s on 16 vCPUs (AMD EPYC).", "pydefect, finite-size charge corrections, 54 runs: 2 to 4 s each on 4 vCPUs, summing to 2.3 min.", "Its runs, timed or not, include those on the perfect crystal, and the semilocal search for the defect's structures."]}}